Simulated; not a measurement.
{"formula": "Y2Rh3Ir2B4", "space_group": "Fmmm", "property": "relaxed structure and formation energy", "method": {"name": "r²SCAN", "program": "our DFT code", "known_error": "On alloys and other crystals with few anions or none in our tests, it missed measured formation enthalpies by 0.05 eV per atom and volumes by 1.5% on average. Its competing phases and elements may have used any of our builds. Put on one zero, their energies agreed within 0.13 meV per atom in nine of ten, but about one magnetic run in fifty ended in another state."}, "notes": ["A learned potential took the relaxation's first steps, and DFT finished it. No distortion of lower symmetry was looked for, except any that an order of spins or orbitals brings, so the crystal may be unstable against one.", "The values with spin–orbit coupling rest on a further run, with no atom moved. All the others leave it out.", "The hull is built from a list of measured and predicted phases of these elements, in the same method. Most of those were relaxed by a learned potential and then loosely by DFT, which in a few left the potential's cell as it was.", "In our tests the cohesive energies of 22 transition metals missed by 0.4 eV per atom on average, and a compound carries its elements' errors in proportion.", "The states at the Fermi level are averaged over about 0.1 eV.", "A label such as Rh1 counts that element's sites, in the structure's order.", "The formation energy is relative to hcp Y (ferromagnetic in r²SCAN, unlike the real metal; the moments lower that metal by about 40 meV per Y atom), fcc Rh, fcc Ir and α-rhombohedral B.", "Our list of phases has no other structure of this formula, so none was compared."], "values": {"formation_energy_eV_per_atom": -0.786, "energy_above_hull_meV_per_atom": 42, "cohesive_energy_eV_per_atom": 6.57, "band_gap_eV": 0.0, "states_at_fermi_level_per_eV_per_atom": 0.29, "unenhanced_sommerfeld_coefficient_mJ_per_K2_per_mol_of_atoms": 0.69, "density_g_per_cm3": 10.16, "volume_Å3_per_atom": 13.58, "magnetic_order": "none", "formation_energy_with_spin_orbit_eV_per_atom": -0.779, "band_gap_with_spin_orbit_eV": 0.0, "states_at_fermi_level_with_spin_orbit_per_eV_per_atom": 0.3, "dimensions_of_bonding": 3, "is_polar": false, "nearest_neighbours_Å": {"Rh–B": 2.11, "Ir–B": 2.21, "Y–B": 2.98}, "neighbours": {"Y": "8 B (2 at 2.98, 4 at 3.13 and 2 at 3.31 Å), 6 Rh (4 at 3.04 and 2 at 3.17 Å), 3 Y (1 at 3.20 and 2 at 3.67 Å) and 4 Ir at 3.20 Å", "Rh1": "4 B at 2.13 Å, 4 Ir at 2.78 Å and 4 Y at 3.17 Å", "Rh2": "4 B at 2.11 Å, 2 Rh at 2.74 Å, 2 Ir at 2.83 Å and 4 Y at 3.04 Å", "Ir": "4 B at 2.21 Å, 2 Ir at 2.74 Å, 4 Rh (2 at 2.78 and 2 at 2.83 Å) and 4 Y at 3.20 Å", "B": "3 Rh (2 at 2.11 and 1 at 2.13 Å), 2 Ir at 2.21 Å and 3 Y (1 at 2.98 and 2 at 3.13 Å)"}, "lowest_mixture_of_other_formulas": [{"formula": "Y2Rh4IrB4", "space_group": "Fmmm", "share_of_atoms": 0.5, "formation_energy_eV_per_atom": -0.809, "structure_is_from": "OQMD"}, {"formula": "Y2Rh2Ir3B4", "space_group": "Fmmm", "share_of_atoms": 0.5, "formation_energy_eV_per_atom": -0.846, "structure_is_from": "OQMD"}], "energy_above_that_mixture_meV_per_atom": 42}, "structure": {"cell": {"a": 5.47, "b": 9.665, "c": 11.304}, "sites": [["Y", "8i", 0, 0, 0.3586], ["Rh", "4a", 0, 0, 0], ["Rh", "8f", 0.25, 0.25, 0.25], ["Ir", "8e", 0.25, 0.25, 0], ["B", "16m", 0, 0.1575, 0.1321]], "relaxed_in": "r²SCAN", "before_relaxation": {"source": "a calculated one from the Open Quantum Materials Database", "space_group": "Fmmm", "cell": {"a": 5.498, "b": 9.724, "c": 11.363}, "sites": [["Y", "8i", 0, 0, 0.3579], ["Rh", "4a", 0, 0, 0], ["Rh", "8f", 0.25, 0.25, 0.25], ["Ir", "8e", 0.25, 0.25, 0], ["B", "16m", 0, 0.1566, 0.1324]]}}, "repeats": [{"of": "relaxation and ground state", "report": ["VASP relaxed Y₂Rh₃Ir₂B₄ again in r²SCAN, from our DFT code's structure but with its own starting spins, with VASP's own PAW files and energies of the elements. Our DFT code's values are in brackets.", "It has space group Fmmm, with a = 5.468 Å (5.470 Å), b = 9.667 Å (9.665 Å), c = 11.307 Å (11.304 Å), and no atom shifted by more than 0.004 Å within the cell.", "Formation energy: −0.788 eV per atom (−0.786).", "Volume: 13.58 Å³ per atom (13.58).", "Gap: 0.00 eV (0.00)."], "run_times": {"this_calculation": ["The learned potential PET-OMat, finite-difference Hessian to precondition DFT's relaxation (11 atoms): 16 s on 4 vCPUs (AMD EPYC)."]}}], "notes_on_the_results": {"notes": ["No lower state came from starting with parallel spins."]}, "run_times": {"relaxation_and_ground_state": ["The learned potential PET-MAD, first guess at the structure, which DFT may not use (11 atoms): 16 s on 4 vCPUs (AMD EPYC).", "Our DFT code, r²SCAN single point, 4 runs (11 atoms): from 13 s (240 k-points, light settings) to 26 s (240 k-points, spin-polarised, light settings) on 4 vCPUs (Intel Xeon), summing to 69 s.", "Our DFT code, r²SCAN single point (11 atoms, 9×9×9 k-mesh): 8 s on 16 vCPUs (Intel Xeon).", "Our DFT code, r²SCAN relaxation (11 atoms, 256 k-points, 5 steps): 4 s on 16 vCPUs (AMD EPYC).", "Our DFT code, r²SCAN single point with band energies (11 atoms, 7×7×7 k-mesh, bands at 258 k-points): 19 s on 16 vCPUs (Intel Xeon).", "Our DFT code, r²SCAN single point with density of states (11 atoms, 162 k-points, 1,296-point k-mesh for the density of states): 12 s on 16 vCPUs (Intel Xeon).", "Our DFT code, r²SCAN+SOC single point with density of states (11 atoms, 162 k-points, 1,296-point k-mesh for the density of states): 37 s on 16 vCPUs (Intel Xeon).", "Together these used 27 vCPU-minutes."]}}